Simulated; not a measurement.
{"formula": "Mg3ZnGa", "space_group": "C2/m", "property": "Bader charges", "method": {"name": "r²SCAN, with Bader's analysis of the density", "program": "our DFT code", "known_error": "In our tests on over 100 crystals, our DFT code's and VASP's mean charges of an element differed by 0.01 e in the median, and by about 0.3 e at most, in perchlorates, where our DFT code's match a calculation with all the electrons."}, "notes": ["A Bader charge is not an oxidation state: in a salt it's usually smaller, and in an alloy it also counts how the atoms share the space.", "Our own script averages the atoms' charges, and gives any maximum of the density on a bond between two like atoms of a non-metal or metalloid to those atoms.", "Electrons between the atoms, as in an electride, count as an atom's unless the density has a maximum there."], "values": {"mean_charges_e": {"Mg": 1.46, "Zn": -2.1, "Ga": -2.28}, "mean_basin_volumes_Å3": {"Mg": 7.8, "Zn": 35.5, "Ga": 38.8}}, "structure": {"cell": {"a": 9.673, "b": 4.408, "c": 9.637, "beta": 107.74}, "sites": [["Mg", "4i", 0.0926, 0, 0.401], ["Mg", "4i", 0.2546, 0, 0.7395], ["Mg", "4i", 0.3996, 0, 0.0992], ["Zn", "4i", 0.3889, 0, 0.3953], ["Ga", "4i", 0.1115, 0, 0.1136]], "relaxed_in": "r²SCAN", "starting_structure": "a calculated one from the Alexandria database"}, "ground_state": {"method": "r²SCAN", "program": "our DFT code", "energy_above_hull_meV_per_atom": 58, "magnetic_order": "none"}, "run_times": {"this_property": ["Our DFT code, r²SCAN single point with Bader charges (10 atoms, 480 k-points): 32 s on 16 vCPUs (AMD EPYC)."]}}